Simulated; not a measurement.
{"material": "amorphous SiO₂/largely crystalline HfO₂ with an oxide layer of 50% Lu and 50% Mg", "family": "dipole layers between amorphous silica and largely crystalline hafnia", "design": {"dopant": "Mg", "codopant": "Lu", "share": 50}, "added_cations_1e14_per_cm2": {"Lu": 3.63, "Mg": 3.63}, "method": "Learned potentials made this structure. NEP89 quenched the two films, and PET-MAD relaxed them, and then, with every mass set to 25 u, melted the middle of the stack at 5000 K, held it at 3200 K for 4.5 ps, cooled it to 1400 K in 9 ps and then to 100 K, and relaxed it. r²SCAN at 500 eV (PAW, Γ point, dipole correction) then relaxed it for up to 12 steps, towards 0.12 eV/Å. Atoms tagged 0 stayed where the potentials put them, and those tagged 2 moved as one body. The undoped stacks' and crystalline oxides' values were calculated beforehand in the DFT code, with the same PAW files. A threshold shift is the vacuum step of a blank, which is the same stack with a layer of HfO₂, less this stack's.", "check_against_measurements": "This method missed its check: for six elements, differences between mean shifts were 0.32 V off, where 0.25 was allowed and predicting no change gives 0.44. That supports a large change's direction, and not its size. The other quantities are unchecked. No measured shift was compared for Lu.", "limits": "There is no silicon channel, gate metal or fixed charge, and the layer was put at the interface by hand. The potentials have no explicit long-range electrostatics. PET-MAD's energies favour large dipoles more than r²SCAN's do, so it probably exaggerates differences between layers. The slab's free faces can set its gap. The melt's height is fixed by an assumed volume for each oxide, which the added thickness mostly repeats.", "note": "This is one small glass. Its step scatters from glass to glass by 0.6 to 1.2 V, depending on the layer, so only the mean of many is a prediction. A state's shares are as the DFT code divides it among the atoms, and another division would give other shares.", "zero_of_the_shifts": "The blank only adds HfO₂ to HfO₂, which should shift nothing, yet its vacuum step lies 0.26 ± 0.05 V from that of the stack with no layer, for an unknown cause. So the zero of these shifts is unsure by about that much, and those from the blank were mostly more negative than the measured ones.", "threshold_shift_of_all_cells_V": {"mean": -0.289, "standard_error": 0.077, "cells": 128, "mean_from_the_stack_with_no_layer": -0.025}, "r2SCAN": {"vacuum_step_hafnia_less_silica_eV": -1.102, "slab_gap_eV": 4.012, "highest_filled_state_shares": {"Si": 0.0, "O": 0.94, "Hf": 0.05, "Lu": 0.0, "Mg": 0.0}, "lowest_empty_state_shares": {"Si": 0.01, "O": 0.44, "Hf": 0.53, "Lu": 0.02, "Mg": 0.0}, "threshold_shift_V": -0.676, "largest_force_left_eV_per_angstrom": 0.11, "dopants": {"Lu": {"effective_coordination_number": 5.86, "oxygen_bond_angstrom": 2.232, "share_of_its_oxygens_on_Si": 0.5, "share_of_its_oxygens_on_Hf": 0.59}, "Mg": {"effective_coordination_number": 3.72, "oxygen_bond_angstrom": 1.976, "share_of_its_oxygens_on_Si": 0.73, "share_of_its_oxygens_on_Hf": 0.18}}, "Si_O_Si_bridges": 38, "oxygens_on_one_Si": 19, "O_O_bonds": 0}, "structure_from_the_learned_potentials": {"cell_angstrom": [10.5, 10.5, 29.0], "elements": "Si O O Si O O O O O O O O O O Si O O O O Si O Si O Si O O O Si O O Si O Si Si O O O O O Si O O Si Si Si Si Si O O O O O O Si Si O O O Si Si Si Si O O O O O O Si Si O O O O O Hf O O Hf Hf O O O Hf Hf O Hf O Hf O O Hf O O O O O O O O O O Hf Hf O Hf O Hf Hf Hf O O Hf O O O O O O O O Hf O O O O O O Hf O O Hf O Hf Hf O Hf O Hf Hf Hf O O O O O Lu O O Mg O Mg Lu O O O O O Lu Mg Mg Lu", "tags": "011000001100101101111111010100100110011011101011111001101100001100000110122221121212221222111222221221211121111121112211121121211222111122212122111111111111111111", "positions_angstrom": [[5.218, 5.362, 8.211], [4.715, 6.512, 12.212], [8.452, 3.748, 9.542], [4.324, 3.213, 6.322], [1.137, 1.319, 6.138], [6.629, 0.207, 6.34], [0.399, 10.289, 8.292], [4.559, 6.758, 7.652], [0.579, 4.226, 9.782], [5.538, 9.31, 18.015], [2.836, 3.386, 5.68], [2.194, 7.564, 6.868], [0.757, 8.827, 10.382], [7.838, 1.337, 8.457], [1.1, 2.708, 9.474], [9.0, 5.65, 13.266], [4.456, 1.588, 6.45], [8.663, 8.95, 9.736], [6.464, 4.5, 11.985], [7.822, 0.681, 12.247], [5.439, 5.603, 9.798], [4.569, 9.69, 9.608], [4.022, 0.082, 10.828], [3.535, 0.324, 16.214], [0.028, 6.51, 5.719], [7.216, 9.647, 11.924], [10.154, 7.907, 7.873], [8.95, 6.584, 11.949], [5.563, 3.87, 5.446], [4.366, 4.037, 7.744], [3.009, 1.14, 11.588], [4.326, 9.26, 6.499], [7.028, 4.199, 6.148], [9.631, 4.859, 9.364], [7.293, 7.033, 11.36], [3.38, 8.829, 8.864], [7.637, 2.713, 6.356], [9.439, 5.995, 10.518], [1.83, 7.276, 17.579], [1.472, 2.885, 6.416], [2.349, 3.631, 15.624], [5.846, 8.704, 9.977], [5.897, 5.802, 11.347], [0.607, 7.782, 6.549], [9.044, 5.715, 14.972], [0.201, 0.11, 6.67], [7.335, 8.657, 10.627], [4.078, 0.708, 14.738], [2.131, 1.996, 10.485], [4.165, 1.154, 17.398], [5.117, 3.65, 14.713], [1.792, 2.91, 8.008], [9.182, 0.542, 6.359], [0.283, 0.388, 15.998], [8.603, 2.142, 9.622], [9.522, 5.233, 7.769], [7.885, 1.632, 10.958], [3.841, 2.204, 12.481], [10.381, 8.952, 9.105], [7.81, 1.194, 6.856], [5.103, 0.162, 6.892], [3.623, 8.076, 7.438], [10.204, 1.846, 9.609], [9.282, 0.317, 12.796], [5.194, 0.178, 8.5], [0.514, 9.245, 5.835], [6.644, 5.122, 7.443], [0.252, 3.848, 5.943], [9.777, 5.136, 6.182], [4.419, 7.171, 13.696], [0.014, 5.2, 15.551], [8.309, 4.967, 5.46], [3.578, 9.187, 16.174], [5.48, 8.492, 21.73], [5.481, 5.772, 21.545], [1.983, 7.027, 23.127], [1.982, 5.773, 21.545], [0.268, 9.74, 14.794], [9.19, 5.908, 19.441], [5.478, 1.772, 23.118], [0.259, 4.676, 19.947], [3.728, 0.478, 23.483], [3.986, 1.894, 19.667], [7.229, 9.609, 22.016], [0.23, 4.364, 22.033], [1.977, 3.247, 21.736], [3.693, 8.575, 18.193], [7.226, 2.919, 23.553], [8.977, 1.772, 23.121], [8.98, 3.25, 21.74], [9.474, 2.24, 18.633], [2.13, 5.582, 15.926], [7.277, 4.883, 19.846], [7.229, 8.173, 23.549], [1.973, 0.523, 21.532], [8.984, 5.778, 21.551], [8.976, 0.525, 21.532], [1.982, 8.494, 21.729], [9.03, 4.561, 17.929], [0.228, 2.918, 23.554], [5.478, 0.521, 21.531], [2.871, 6.917, 14.333], [3.73, 4.362, 22.025], [2.336, 0.829, 19.517], [2.028, 9.764, 18.254], [5.374, 5.596, 19.23], [3.731, 8.175, 23.548], [1.961, 5.906, 19.403], [7.547, 3.115, 18.521], [0.122, 3.311, 17.323], [3.833, 7.005, 19.408], [8.802, 7.268, 15.411], [5.481, 7.025, 23.128], [3.918, 5.402, 16.852], [3.637, 4.541, 19.74], [1.934, 0.591, 15.924], [7.226, 0.477, 23.488], [3.733, 5.73, 23.5], [7.777, 4.839, 15.486], [10.248, 1.905, 15.928], [0.395, 7.173, 19.788], [3.731, 9.61, 22.012], [7.244, 9.813, 19.911], [1.589, 2.209, 18.293], [7.231, 5.73, 23.506], [5.734, 3.891, 17.885], [8.981, 8.496, 21.738], [3.85, 9.825, 19.879], [8.754, 0.558, 19.436], [5.48, 3.246, 21.734], [0.238, 5.731, 23.508], [1.976, 1.772, 23.12], [8.921, 7.641, 18.293], [5.634, 0.564, 19.279], [5.807, 5.058, 15.905], [7.206, 2.037, 20.132], [0.232, 9.612, 22.014], [0.225, 0.477, 23.489], [8.983, 7.028, 23.134], [0.305, 8.569, 18.323], [7.23, 4.364, 22.03], [2.005, 0.168, 12.49], [3.728, 2.919, 23.549], [0.235, 8.174, 23.547], [6.199, 6.528, 17.661], [1.594, 4.729, 17.784], [2.496, 9.372, 14.194], [6.708, 1.266, 13.239], [0.027, 9.973, 19.847], [5.786, 2.993, 12.943], [9.947, 10.116, 17.203], [0.232, 9.852, 11.879], [3.484, 3.295, 17.852], [7.078, 9.424, 15.204], [4.437, 8.781, 13.469], [7.151, 1.149, 17.923], [9.531, 8.013, 12.392], [5.519, 6.659, 14.752], [7.203, 8.302, 17.019], [3.471, 2.623, 14.38], [5.71, 10.225, 14.087], [8.834, 9.012, 14.186]]}, "structure_after_r2SCAN": {"cell_angstrom": [10.5, 10.5, 29.0], "elements": "Si O O Si O O O O O O O O O O Si O O O O Si O Si O Si O O O Si O O Si O Si Si O O O O O Si O O Si Si Si Si Si O O O O O O Si Si O O O Si Si Si Si O O O O O O Si Si O O O O O Hf O O Hf Hf O O O Hf Hf O Hf O Hf O O Hf O O O O O O O O O O Hf Hf O Hf O Hf Hf Hf O O Hf O O O O O O O O Hf O O O O O O Hf O O Hf O Hf Hf O Hf O Hf Hf Hf O O O O O Lu O O Mg O Mg Lu O O O O O Lu Mg Mg Lu", "tags": "011000001100101101111111010100100110011011101011111001101100001100000110122221121212221222111222221221211121111121112211121121211222111122212122111111111111111111", "positions_angstrom": [[5.218, 5.362, 8.211], [4.726, 6.472, 12.08], [8.466, 3.742, 9.526], [4.324, 3.213, 6.322], [1.137, 1.319, 6.138], [6.629, 0.207, 6.34], [0.399, 10.289, 8.292], [4.559, 6.758, 7.652], [0.587, 4.218, 9.786], [5.816, 9.359, 17.813], [2.836, 3.386, 5.68], [2.194, 7.564, 6.868], [0.769, 8.859, 10.383], [7.838, 1.337, 8.457], [1.105, 2.707, 9.467], [9.111, 5.574, 13.135], [4.456, 1.588, 6.45], [8.675, 8.959, 9.69], [6.558, 4.507, 11.952], [7.854, 0.682, 12.214], [5.477, 5.562, 9.774], [4.593, 9.671, 9.597], [4.081, 0.093, 10.807], [3.674, 0.297, 16.026], [0.028, 6.51, 5.719], [7.264, 9.639, 11.896], [10.154, 7.907, 7.873], [8.976, 6.549, 11.863], [5.563, 3.87, 5.446], [4.366, 4.037, 7.744], [3.095, 1.193, 11.519], [4.326, 9.26, 6.499], [7.028, 4.199, 6.148], [9.647, 4.842, 9.34], [7.316, 7.015, 11.305], [3.38, 8.829, 8.864], [7.637, 2.713, 6.356], [9.455, 6.025, 10.417], [2.048, 7.258, 17.261], [1.472, 2.885, 6.416], [2.383, 3.572, 15.561], [5.874, 8.695, 9.957], [5.963, 5.786, 11.296], [0.607, 7.782, 6.549], [9.196, 5.649, 14.829], [0.201, 0.11, 6.67], [7.367, 8.648, 10.598], [4.177, 0.733, 14.556], [2.171, 2.005, 10.436], [4.278, 1.124, 17.224], [5.182, 3.644, 14.601], [1.792, 2.91, 8.008], [9.182, 0.542, 6.359], [0.415, 0.326, 15.725], [8.61, 2.14, 9.613], [9.522, 5.233, 7.769], [7.872, 1.648, 10.94], [3.931, 2.286, 12.356], [10.381, 8.952, 9.105], [7.81, 1.194, 6.856], [5.103, 0.162, 6.892], [3.623, 8.076, 7.438], [10.214, 1.837, 9.626], [9.328, 0.341, 12.724], [5.194, 0.178, 8.5], [0.514, 9.245, 5.835], [6.644, 5.122, 7.443], [0.252, 3.848, 5.943], [9.777, 5.136, 6.182], [4.534, 7.179, 13.544], [0.19, 5.15, 15.351], [8.309, 4.967, 5.46], [3.854, 9.175, 15.957], [5.805, 8.506, 21.488], [5.806, 5.787, 21.303], [2.308, 7.042, 22.885], [2.307, 5.788, 21.303], [0.414, 9.676, 14.517], [9.504, 5.871, 19.202], [5.803, 1.786, 22.877], [0.568, 4.676, 19.751], [4.053, 0.493, 23.241], [4.277, 1.924, 19.462], [7.554, 9.624, 21.774], [0.555, 4.379, 21.791], [2.302, 3.261, 21.495], [4.016, 8.575, 17.967], [7.551, 2.933, 23.311], [9.302, 1.786, 22.879], [9.304, 3.264, 21.498], [9.726, 2.194, 18.215], [2.294, 5.645, 15.787], [7.591, 4.888, 19.59], [7.554, 8.188, 23.307], [2.298, 0.538, 21.29], [9.309, 5.792, 21.31], [9.301, 0.539, 21.29], [2.307, 8.508, 21.487], [9.37, 4.554, 17.684], [0.552, 2.933, 23.312], [5.803, 0.535, 21.289], [3.002, 6.941, 14.194], [4.054, 4.376, 21.784], [2.64, 0.829, 19.259], [2.318, 9.705, 18.05], [5.667, 5.593, 19.027], [4.056, 8.19, 23.306], [2.251, 5.908, 19.198], [7.841, 3.134, 18.214], [0.443, 3.285, 16.951], [4.098, 7.0, 19.163], [8.949, 7.205, 15.257], [5.806, 7.04, 22.886], [4.097, 5.379, 16.605], [3.935, 4.551, 19.519], [2.063, 0.451, 15.75], [7.551, 0.492, 23.246], [4.058, 5.745, 23.258], [7.949, 4.75, 15.359], [10.433, 1.842, 15.593], [0.718, 7.191, 19.568], [4.056, 9.624, 21.77], [7.564, 9.836, 19.644], [1.835, 2.198, 18.065], [7.556, 5.745, 23.264], [5.979, 3.939, 17.664], [9.306, 8.511, 21.496], [4.156, 9.838, 19.646], [9.052, 0.604, 19.205], [5.805, 3.26, 21.492], [0.563, 5.746, 23.267], [2.301, 1.786, 22.878], [9.209, 7.605, 18.114], [5.919, 0.604, 19.058], [5.974, 5.059, 15.699], [7.569, 2.069, 19.867], [0.556, 9.626, 21.772], [0.55, 0.491, 23.247], [9.308, 7.043, 22.892], [0.576, 8.565, 18.113], [7.554, 4.378, 21.789], [2.097, 0.255, 12.44], [4.052, 2.934, 23.307], [0.56, 8.189, 23.306], [6.37, 6.584, 17.442], [1.813, 4.746, 17.619], [2.631, 9.35, 14.03], [6.756, 1.259, 13.216], [0.329, 10.015, 19.597], [5.86, 2.969, 12.849], [10.117, 10.038, 16.942], [0.34, 10.022, 11.824], [3.725, 3.312, 17.645], [7.211, 9.386, 15.084], [4.57, 8.778, 13.286], [7.32, 1.223, 17.649], [9.522, 7.983, 12.27], [5.68, 6.646, 14.531], [7.487, 8.32, 16.908], [3.517, 2.647, 14.254], [5.815, 10.189, 14.022], [8.933, 8.968, 14.041]]}, "run_times": ["melt and quench of 2 cells with the learned potential PET-MAD, 64 runs (162 atoms): 2,270 to 4,951 s each on 4 vCPUs (AMD EPYC, Intel Xeon).", "r²SCAN relaxation, 128 runs (162 atoms): 87 to 965 s each on 16 vCPUs (AMD EPYC, Intel Xeon).", "HSE06 single point, 4 runs (162 atoms): 624 to 1,263 s each on 16 vCPUs (AMD EPYC, Intel Xeon)."]}